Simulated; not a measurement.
{"material": "CoSb on AlN(000-1)", "family": "contacts to nitride semiconductors", "design": {"semiconductor": "AlN", "face": "(000-1)", "contact": "CoSb"}, "name": "CoSb on AlN(000-1)", "semiconductor": "AlN", "semiconductor_face": "(000-1)", "contact": "CoSb", "contact_structure": "relaxed from COD 1541039", "contact_space_group": "P6_3/mmc", "spin": "collinear, started from parallel moments", "terminating_element": null, "segregated_element": null, "method": "Periodic cells of alternating semiconductor and contact, each with two interfaces and its own orientation of the contact, which takes the strain. The learned potential PET-MAD chose each cell's endings and arrangement. Our DFT code then relaxed all but the semiconductor's middle in r²SCAN (PAW, 480 eV). A barrier joins r²SCAN's Fermi level to the bulk's HSE06 band edges through the electrostatic potential in that middle, with spin–orbit coupling in the valence edge. It is the named face's, and the interface energy is the mean of that face's and the opposite one's. The interface energy is against the bulk semiconductor and the strained contact, whose strain energy is r²SCAN's, at the chemical potentials given, which are in the middle of any range that is left free, and against the pure element for any added atoms. What any stress in that crystal adds to their difference is taken out. The comparison with measurements doesn't test that strain energy. The interface energy with no reservoir has each cell at the potentials that favour it least, of those that the two crystals allow. A relaxation has settled once its forces are under 0.12 eV/Å and the next step promises under 0.03 eV, or once they are under 0.35 eV/Å and two steps have gained under 0.03 eV.", "check_against_measurements": {"summary": "This method failed its comparison with measurements on such contacts. Against published electron barriers of 13 contacts on GaN and AlN, it was 1.16 eV off (root mean square), though studies of n-type and p-type layers differ by more than that among themselves. Within one study, the difference between two contacts was 1.00 eV off, which is worse than the 0.42 eV of predicting none. AlGaN₂, BN, most compounds and interface energies are unchecked. That comparison came before the search was made to favour stoichiometric faces, and a rerun of most of its cases was still worse than predicting none. The calculated gaps of GaN and AlN are 3.15 and 5.61 eV, against a measured 3.43 (Liu et al., MRS Proceedings) and 6.02 (Physical Review B 82, 075208, 2010). So these values are this method's, and aren't known to be a real contact's.", "properties": {}}, "notes": ["with one cell, the barrier is that of the arrangement found, and another search could give a different one", "on this polar face the barrier is rough, as the potential's slope in the semiconductor's middle is followed in a straight line to the face", "every interface is clean and at 0 K; the search lets the outer 3 to 4 Å of each crystal mix, which for a reactive metal can take up most or all of the contact, as that may be only 11 Å thick", "the search is short and can miss the lowest arrangement, and the barriers have no image lowering or band bending", "the k-mesh is shifted to leave out the zone's centre, so states at a band's very edge aren't sampled; a negative barrier means that the Fermi level lies in the band, and its size is rough", "VASP supplied the band edges' small steps from the k-mesh to the true extrema, and the spin–orbit shift", "in choosing the cells, any more or less N than a stoichiometric face has was priced at whichever end of the semiconductor's range of chemical potentials favours it least", "the search could add or remove outer atoms, so the element that meets the contact needn't be the one that usually ends this face"], "electron_barrier_eV": 2.69, "hole_barrier_eV": 2.92, "hse06_band_gap_eV": 5.61, "interface_energy_J_per_m2": 2.07, "interface_energy_with_no_reservoir_J_per_m2": 2.1, "values_are": "means over the cells", "cells_without_a_result": 0, "barrier_standard_error_eV": 0.27, "barrier_standard_error_is": "from the 0.27 eV by which such a contact's cells usually scatter", "chemical_potentials_against_the_elements_eV": {"Al": -1.63, "N": -1.63, "Co": -0.04, "Sb": -0.04}, "cells": [{"contact_face": "(0001)", "contact_strains_percent": [1.5, 1.5], "area_angstrom2": 58.5, "formula": "Al63Co21N63Sb25", "electron_barrier_eV": 2.69, "hole_barrier_eV": 2.92, "interface_energy_J_per_m2": 2.07, "rough_electron_barrier_at_the_opposite_face_eV": 2.18, "k_mesh": [4, 4, 1], "largest_force_eV_per_angstrom": 0.085, "relaxation_settled": true, "thickest_mixed_layer_angstrom": 0.0, "contact_atoms": 46, "contact_atoms_over_3.6_angstrom_from_the_semiconductors": 34, "structure_from_the_learned_potential": {"lattice_angstrom": [[6.212, 5.38, 0.0], [-7.765, 2.69, 0.0], [1.51, -3.015, 37.425]], "species": ["Sb", "Sb", "Sb", "Sb", "Co", "Co", "Co", "Co", "Co", "Sb", "Sb", "Sb", "Sb", "Al", "Al", "Al", "Al", "Al", "Al", "Al", "N", "N", "N", "N", "N", "N", "N", "Al", "Al", "Al", "Al", "Al", "Al", "Al", "N", "N", "N", "N", "N", "N", "N", "Al", "Al", "Al", "Al", "Al", "Al", "Al", "N", "N", "N", "N", "N", "N", "N", "Al", "Al", "Al", "Al", "Al", "Al", "Al", "N", "N", "N", "N", "N", "N", "N", "Al", "Al", "Al", "Al", "Al", "Al", "Al", "N", "N", "N", "N", "N", "N", "N", "Al", "Al", "Al", "Al", "Al", "Al", "Al", "N", "N", "N", "N", "N", "N", "N", "Al", "Al", "Al", "Al", "Al", "Al", "Al", "N", "N", "N", "N", "N", "N", "N", "Al", "Al", "Al", "Al", "Al", "Al", "Al", "N", "N", "N", "N", "N", "N", "N", "Al", "Al", "Al", "Al", "Al", "Al", "Al", "N", "N", "N", "N", "N", "N", "N", "Co", "Sb", "Co", "Sb", "Sb", "Sb", "Sb", "Co", "Co", "Sb", "Sb", "Sb", "Sb", "Co", "Co", "Co", "Co", "Sb", "Sb", "Sb", "Sb", "Co", "Co", "Co", "Co", "Sb", "Sb", "Sb", "Sb", "Co", "Co", "Co", "Co"], "cartesian_positions_angstrom": [[-1.548, 2.696, -15.304], [-5.474, 4.007, -15.084], [1.55, 5.437, -15.084], [-2.275, 6.712, -15.086], [3.109, 3.588, -14.036], [-3.948, 2.342, -13.742], [-0.044, 0.799, -13.745], [-0.658, 4.949, -13.736], [-1.551, 2.697, -12.841], [-3.101, 4.656, -12.75], [0.924, 3.059, -12.751], [3.739, 5.754, -12.753], [0.001, 7.181, -12.717], [-1.553, 2.689, -10.375], [-0.02, 5.398, -10.245], [-7.734, 2.698, -10.237], [-4.664, 2.661, -10.24], [-3.129, 5.333, -10.154], [3.16, 5.38, -10.156], [1.527, 2.735, -10.154], [-1.572, 6.281, -9.687], [1.56, 6.254, -9.688], [-6.194, 3.603, -9.685], [-3.12, 3.525, -9.647], [-0.045, 3.63, -9.648], [-1.491, 0.914, -9.647], [3.107, 3.587, -9.645], [-1.554, 6.279, -7.73], [1.552, 6.273, -7.73], [-0.026, 3.597, -7.732], [-3.102, 3.559, -7.731], [-6.207, 3.587, -7.729], [-1.531, 0.914, -7.731], [3.106, 3.587, -7.713], [-3.103, 5.367, -7.193], [1.542, 2.694, -7.193], [3.116, 5.387, -7.193], [-4.664, 2.682, -7.18], [-0.002, 5.387, -7.18], [-7.755, 2.687, -7.18], [-1.552, 2.69, -7.154], [-4.659, 2.689, -5.256], [-3.104, 5.375, -5.261], [-1.552, 2.69, -5.248], [0.001, 5.381, -5.256], [0.002, -0.001, -5.256], [1.55, 2.69, -5.261], [3.11, 5.383, -5.262], [-6.212, 3.588, -4.695], [3.106, 3.586, -4.702], [-3.108, 3.585, -4.691], [-1.554, 6.274, -4.695], [-1.552, 0.894, -4.691], [0.001, 3.588, -4.691], [1.555, 6.275, -4.694], [-6.212, 3.586, -2.781], [3.106, 3.586, -2.781], [-3.106, 3.586, -2.781], [-1.553, 6.276, -2.781], [-1.553, 0.897, -2.781], [0.0, 3.586, -2.781], [1.553, 6.276, -2.781], [-4.659, 2.69, -2.193], [-3.106, 5.38, -2.193], [-1.553, 2.69, -2.193], [0.0, 5.38, -2.193], [0.0, 0.0, -2.193], [1.553, 2.69, -2.193], [3.106, 5.38, -2.193], [-4.659, 2.69, -0.294], [-3.106, 5.38, -0.294], [-1.553, 2.69, -0.294], [0.0, 5.38, -0.294], [0.0, 0.0, -0.294], [1.553, 2.69, -0.294], [3.106, 5.38, -0.294], [-6.212, 3.586, 0.294], [3.106, 3.586, 0.294], [-3.106, 3.586, 0.294], [-1.553, 6.276, 0.294], [-1.553, 0.897, 0.294], [0.0, 3.586, 0.294], [1.553, 6.276, 0.294], [-6.212, 3.586, 2.193], [3.106, 3.586, 2.193], [-3.106, 3.586, 2.193], [-1.553, 6.276, 2.193], [-1.553, 0.897, 2.193], [0.0, 3.586, 2.193], [1.553, 6.276, 2.193], [-4.659, 2.69, 2.781], [-3.106, 5.38, 2.781], [-1.553, 2.69, 2.781], [0.0, 5.38, 2.781], [0.0, 0.0, 2.781], [1.553, 2.69, 2.781], [3.106, 5.38, 2.781], [-4.659, 2.687, 4.676], [-3.103, 5.378, 4.675], [-1.553, 2.692, 4.677], [0.002, 5.381, 4.673], [0.001, -0.002, 4.675], [1.554, 2.691, 4.677], [3.106, 5.378, 4.675], [-6.211, 3.585, 5.273], [3.109, 3.585, 5.275], [-3.11, 3.586, 5.278], [-1.55, 6.274, 5.282], [-1.554, 0.895, 5.27], [0.0, 3.592, 5.277], [1.552, 6.273, 5.288], [-1.553, 0.895, 7.158], [-6.212, 3.58, 7.162], [3.111, 3.584, 7.162], [-0.003, 3.601, 7.166], [-3.112, 3.582, 7.169], [-1.546, 6.281, 7.174], [1.553, 6.27, 7.185], [1.549, 2.691, 7.747], [-1.552, 2.693, 7.749], [-0.003, 0.004, 7.765], [3.111, 5.368, 7.781], [-3.096, 5.379, 7.779], [-4.663, 2.681, 7.793], [-0.003, 5.388, 7.824], [1.534, 2.66, 9.616], [-1.555, 2.661, 9.626], [-3.077, 5.378, 9.658], [-0.01, 0.055, 9.654], [3.156, 5.368, 9.67], [-4.689, 2.683, 9.691], [-0.008, 5.404, 9.73], [3.103, 3.536, 10.229], [-0.012, 3.592, 10.233], [-3.102, 3.569, 10.218], [-1.556, 0.92, 10.254], [-6.219, 3.595, 10.258], [1.596, 6.241, 10.301], [-1.577, 6.33, 10.303], [-6.349, 3.768, 12.247], [2.965, 2.986, 12.29], [-1.526, 1.163, 12.291], [-0.057, 3.24, 12.366], [-3.045, 3.348, 12.36], [-1.543, 7.066, 12.409], [2.057, 6.099, 12.431], [-0.02, 5.516, 13.662], [3.969, 4.544, 13.728], [-5.604, 2.882, 14.837], [-1.556, 1.419, 14.93], [-2.321, 5.458, 15.04], [1.574, 4.19, 15.179], [3.888, 4.61, 16.21], [-0.035, 6.044, 16.157], [0.722, 1.932, 16.152], [-3.206, 3.213, 16.019], [-1.57, 7.766, 17.384], [2.297, 6.429, 17.36], [-4.695, 5.007, 17.373], [-0.832, 3.712, 17.386], [3.839, 4.609, 18.632], [-0.033, 5.953, 18.627], [0.739, 1.919, 18.638], [-3.133, 3.265, 18.564], [-2.37, 5.496, 19.836], [1.515, 4.164, 19.831], [-5.457, 2.823, 19.842], [-1.604, 1.481, 19.841], [3.837, 4.605, 21.111], [-0.033, 5.958, 21.106], [0.732, 1.927, 21.11], [-3.148, 3.269, 21.019]]}, "structure_relaxed_in_r2scan": {"lattice_angstrom": [[6.212, 5.38, 0.0], [-7.765, 2.69, 0.0], [1.453, -3.011, 37.532]], "species": ["Sb", "Sb", "Sb", "Sb", "Co", "Co", "Co", "Co", "Co", "Sb", "Sb", "Sb", "Sb", "Al", "Al", "Al", "Al", "Al", "Al", "Al", "N", "N", "N", "N", "N", "N", "N", "Al", "Al", "Al", "Al", "Al", "Al", "Al", "N", "N", "N", "N", "N", "N", "N", "Al", "Al", "Al", "Al", "Al", "Al", "Al", "N", "N", "N", "N", "N", "N", "N", "Al", "Al", "Al", "Al", "Al", "Al", "Al", "N", "N", "N", "N", "N", "N", "N", "Al", "Al", "Al", "Al", "Al", "Al", "Al", "N", "N", "N", "N", "N", "N", "N", "Al", "Al", "Al", "Al", "Al", "Al", "Al", "N", "N", "N", "N", "N", "N", "N", "Al", "Al", "Al", "Al", "Al", "Al", "Al", "N", "N", "N", "N", "N", "N", "N", "Al", "Al", "Al", "Al", "Al", "Al", "Al", "N", "N", "N", "N", "N", "N", "N", "Al", "Al", "Al", "Al", "Al", "Al", "Al", "N", "N", "N", "N", "N", "N", "N", "Co", "Sb", "Co", "Sb", "Sb", "Sb", "Sb", "Co", "Co", "Sb", "Sb", "Sb", "Sb", "Co", "Co", "Co", "Co", "Sb", "Sb", "Sb", "Sb", "Co", "Co", "Co", "Co", "Sb", "Sb", "Sb", "Sb", "Co", "Co", "Co", "Co"], "cartesian_positions_angstrom": [[-1.561, 2.686, -15.403], [-5.472, 4.031, -15.186], [1.564, 5.415, -15.184], [-2.309, 6.698, -15.173], [3.103, 3.59, -14.24], [-3.882, 2.312, -13.947], [-0.07, 0.87, -13.959], [-0.72, 4.884, -13.939], [-1.553, 2.694, -12.923], [-3.14, 4.671, -12.815], [0.949, 3.064, -12.811], [3.724, 5.724, -12.812], [0.002, 7.181, -12.648], [-1.553, 2.689, -10.423], [-0.006, 5.428, -10.274], [-7.717, 2.672, -10.262], [-4.7, 2.659, -10.274], [-3.134, 5.329, -10.214], [3.158, 5.381, -10.214], [1.525, 2.736, -10.213], [-1.583, 6.263, -9.662], [1.577, 6.257, -9.659], [-6.207, 3.62, -9.656], [-3.13, 3.522, -9.672], [-0.042, 3.638, -9.672], [-1.488, 0.906, -9.672], [3.106, 3.586, -9.652], [-1.56, 6.273, -7.75], [1.558, 6.272, -7.749], [-0.024, 3.601, -7.771], [-3.107, 3.558, -7.771], [-6.21, 3.595, -7.747], [-1.529, 0.91, -7.77], [3.106, 3.586, -7.746], [-3.11, 5.362, -7.178], [1.54, 2.702, -7.177], [3.122, 5.385, -7.178], [-4.665, 2.685, -7.168], [-0.002, 5.387, -7.169], [-7.758, 2.687, -7.17], [-1.553, 2.69, -7.162], [-4.659, 2.689, -5.266], [-3.107, 5.373, -5.271], [-1.553, 2.69, -5.266], [-0.0, 5.38, -5.267], [0.001, -0.0, -5.267], [1.548, 2.694, -5.27], [3.112, 5.382, -5.271], [-6.212, 3.589, -4.685], [3.106, 3.587, -4.689], [-3.107, 3.584, -4.68], [-1.555, 6.275, -4.685], [-1.55, 0.897, -4.681], [-0.002, 3.589, -4.68], [1.555, 6.274, -4.684], [-6.212, 3.586, -2.781], [3.106, 3.586, -2.781], [-3.106, 3.586, -2.781], [-1.553, 6.276, -2.781], [-1.553, 0.897, -2.781], [0.0, 3.586, -2.781], [1.553, 6.276, -2.781], [-4.659, 2.69, -2.193], [-3.106, 5.38, -2.193], [-1.553, 2.69, -2.193], [0.0, 5.38, -2.193], [0.0, 0.0, -2.193], [1.553, 2.69, -2.193], [3.106, 5.38, -2.193], [-4.659, 2.69, -0.294], [-3.106, 5.38, -0.294], [-1.553, 2.69, -0.294], [0.0, 5.38, -0.294], [0.0, 0.0, -0.294], [1.553, 2.69, -0.294], [3.106, 5.38, -0.294], [-6.212, 3.586, 0.294], [3.106, 3.586, 0.294], [-3.106, 3.586, 0.294], [-1.553, 6.276, 0.294], [-1.553, 0.897, 0.294], [0.0, 3.586, 0.294], [1.553, 6.276, 0.294], [-6.212, 3.586, 2.193], [3.106, 3.586, 2.193], [-3.106, 3.586, 2.193], [-1.553, 6.276, 2.193], [-1.553, 0.897, 2.193], [0.0, 3.586, 2.193], [1.553, 6.276, 2.193], [-4.659, 2.69, 2.781], [-3.106, 5.38, 2.781], [-1.553, 2.69, 2.781], [0.0, 5.38, 2.781], [0.0, 0.0, 2.781], [1.553, 2.69, 2.781], [3.106, 5.38, 2.781], [-4.659, 2.687, 4.683], [-3.104, 5.378, 4.681], [-1.554, 2.691, 4.684], [0.001, 5.381, 4.679], [-0.0, -0.0, 4.686], [1.554, 2.69, 4.685], [3.106, 5.378, 4.683], [-6.209, 3.586, 5.264], [3.11, 3.584, 5.268], [-3.109, 3.586, 5.269], [-1.551, 6.273, 5.269], [-1.556, 0.897, 5.264], [0.0, 3.592, 5.266], [1.552, 6.272, 5.274], [-1.555, 0.895, 7.168], [-6.214, 3.581, 7.169], [3.111, 3.583, 7.167], [-0.002, 3.6, 7.168], [-3.106, 3.582, 7.169], [-1.548, 6.28, 7.173], [1.553, 6.266, 7.179], [1.548, 2.695, 7.73], [-1.549, 2.694, 7.736], [-0.004, -0.0, 7.737], [3.108, 5.368, 7.759], [-3.097, 5.376, 7.764], [-4.657, 2.678, 7.752], [-0.004, 5.388, 7.799], [1.541, 2.661, 9.621], [-1.554, 2.66, 9.635], [-3.08, 5.384, 9.663], [-0.008, 0.048, 9.648], [3.152, 5.37, 9.667], [-4.678, 2.684, 9.658], [-0.014, 5.396, 9.723], [3.104, 3.55, 10.213], [-0.01, 3.588, 10.218], [-3.104, 3.572, 10.2], [-1.555, 0.912, 10.208], [-6.207, 3.584, 10.174], [1.586, 6.248, 10.255], [-1.569, 6.328, 10.274], [-6.313, 3.739, 12.202], [2.934, 3.033, 12.314], [-1.49, 1.144, 12.311], [-0.07, 3.269, 12.393], [-3.085, 3.374, 12.364], [-1.571, 7.072, 12.424], [1.944, 6.169, 12.416], [-0.092, 5.593, 13.769], [3.886, 4.676, 13.768], [-5.677, 2.982, 14.836], [-1.572, 1.5, 15.002], [-2.394, 5.461, 15.078], [1.524, 4.142, 15.187], [3.857, 4.636, 16.252], [-0.081, 5.984, 16.214], [0.662, 1.944, 16.302], [-3.251, 3.252, 16.146], [-1.616, 7.776, 17.368], [2.239, 6.4, 17.343], [-4.767, 5.031, 17.384], [-0.872, 3.718, 17.411], [3.786, 4.61, 18.654], [-0.093, 5.961, 18.641], [0.689, 1.931, 18.71], [-3.199, 3.253, 18.572], [-2.429, 5.511, 19.845], [1.465, 4.179, 19.877], [-5.515, 2.808, 19.843], [-1.652, 1.469, 19.852], [3.774, 4.616, 21.094], [-0.101, 5.945, 21.09], [0.698, 1.926, 21.11], [-3.194, 3.267, 20.963]]}}], "notes_on_the_results": {"notes": ["the learned potential has this contact's own cell up to 5% from r²SCAN's, so its choice of cells is less sure", "the learned potential has no spin; in r²SCAN the moments were started parallel, and some may have turned over; no other start was tried, though another order may lie lower, and the real crystal may be antiferromagnetic or nonmagnetic"]}, "run_times": ["structure search with the learned potential PET-MAD (172 atoms): 1,082 s on 16 vCPUs (AMD EPYC).", "r²SCAN relaxation in our DFT code (172 atoms): 1,371 s on 16 vCPUs (Intel Xeon).", "r²SCAN single point in our DFT code (172 atoms): 3,729 s on 16 vCPUs (Intel Xeon).", "r²SCAN relaxation of the bulk contact, strained and unstrained, in our DFT code (4 atoms): 30 s on 4 vCPUs (AMD EPYC)."]}